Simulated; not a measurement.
{"material": "amorphous SiO₂/largely crystalline HfO₂ with an oxide layer of 50% Gd and 50% Zr", "family": "dipole layers between amorphous silica and largely crystalline hafnia", "design": {"dopant": "Gd", "codopant": "Zr", "share": 50}, "added_cations_1e14_per_cm2": {"Gd": 3.63, "Zr": 3.63}, "method": "Learned potentials made this structure. NEP89 quenched the two films, and PET-MAD relaxed them, and then, with every mass set to 25 u, melted the middle of the stack at 5000 K, held it at 3200 K for 4.5 ps, cooled it to 1400 K in 9 ps and then to 100 K, and relaxed it. r²SCAN in VASP at 420 eV (PAW, Γ point, dipole correction) then relaxed it for up to 12 steps, towards 0.12 eV/Å. Atoms tagged 0 stayed where the potentials put them, and those tagged 2 moved as one body. A threshold shift is the vacuum step of a blank, which is the same stack with a layer of HfO₂, less this stack's. The learned potential is poor for open 4f shells, so it melted Y in place of Gd, and only the DFT relaxation tells the two apart. There Gd is trivalent, with its 4f electrons held in the core, so their levels are left out of the gap. Our DFT code has no PAW file of Eu, Gd or Yb with 4f in the core, so VASP calculated these cells. The undoped ones are our DFT code's.", "check_against_measurements": "This method missed its check: for six elements, differences between mean shifts were 0.32 V off, where 0.25 was allowed and predicting no change gives 0.44. That supports a large change's direction, and not its size. The other quantities are unchecked. Measured with Gd alone, in other stacks: about −0.35 V from a cap of unknown dose, though +0.11 V without the gate's silicon overlayer (Caraveo-Frescas et al., Applied Physics Letters, 2012). No measured shift was compared for Zr.", "limits": "There is no silicon channel, gate metal or fixed charge, and the layer was put at the interface by hand. The potentials have no explicit long-range electrostatics. PET-MAD's energies favour large dipoles more than r²SCAN's do, so it probably exaggerates differences between layers. The slab's free faces can set its gap. The melt's height is fixed by an assumed volume for each oxide, which the added thickness mostly repeats.", "note": "This is one small glass. Its step scatters from glass to glass by 0.6 to 1.2 V, depending on the layer, so only the mean of many is a prediction. A state's shares are of its weight inside VASP's PAW spheres, and another division would give other shares.", "zero_of_the_shifts": "The blank only adds HfO₂ to HfO₂, which should shift nothing, yet its vacuum step lies 0.26 ± 0.05 V from that of the stack with no layer, for an unknown cause. So the zero of these shifts is unsure by about that much, and those from the blank were mostly more negative than the measured ones. This layer's mean shift is negative from the blank and positive from the stack with no layer, so the calculation doesn't show which way it moves a threshold.", "threshold_shift_of_all_cells_V": {"mean": -0.202, "standard_error": 0.063, "cells": 128, "mean_from_the_stack_with_no_layer": 0.063}, "r2SCAN": {"vacuum_step_hafnia_less_silica_eV": -1.207, "slab_gap_eV": 4.328, "highest_filled_state_shares": {"O": 0.95, "Si": 0.0, "Hf": 0.05, "Zr": 0.0, "Gd": 0.0}, "lowest_empty_state_shares": {"O": 0.19, "Si": 0.0, "Hf": 0.33, "Zr": 0.11, "Gd": 0.37}, "threshold_shift_V": 0.459, "largest_force_left_eV_per_angstrom": 0.081, "dopants": {"Gd": {"effective_coordination_number": 5.98, "oxygen_bond_angstrom": 2.296, "share_of_its_oxygens_on_Si": 0.19, "share_of_its_oxygens_on_Hf": 0.81}, "Zr": {"effective_coordination_number": 4.59, "oxygen_bond_angstrom": 2.014, "share_of_its_oxygens_on_Si": 0.56, "share_of_its_oxygens_on_Hf": 0.44}}, "Si_O_Si_bridges": 41, "oxygens_on_one_Si": 14, "O_O_bonds": 0}, "structure_from_the_learned_potentials": {"cell_angstrom": [10.5, 10.5, 29.0], "elements": "O Si Si O Si Si O O O O O O O O Si Si O Si O O Si O Si O O O O O O O O O Si Si Si Si O Si O O O O O O O O O Si Si Si O O Si O Si Si Si O O Si O Si O O O O O O O O Si O O O O Hf O Hf Hf O O Hf O O Hf O O O O O O O O O Hf O O O O Hf Hf O Hf Hf Hf O O Hf O Hf O O Hf Hf Hf O Hf O Hf Hf O Hf O O O O O O O O O O O O Hf O O Hf O O Hf Hf O O O Zr Zr Zr O Gd O O O O O Zr O Gd Gd O O O O O Gd O", "tags": "0011110101001001111010101000011110000011100111111000010001011110000010012121122121112112222211121212122112222122222112121111111221211112222112121111111111111111111111", "positions_angstrom": [[3.792, 8.636, 7.581], [7.759, 6.128, 5.848], [9.708, 1.166, 9.365], [4.602, 6.397, 19.176], [10.426, 8.806, 8.831], [1.493, 10.333, 10.762], [2.529, 9.743, 5.652], [7.602, 4.051, 11.732], [0.84, 8.974, 7.455], [9.661, 7.363, 8.934], [9.82, 1.981, 7.983], [0.315, 0.647, 5.963], [0.956, 8.949, 10.082], [5.934, 2.507, 5.557], [5.158, 8.145, 8.322], [6.539, 0.541, 11.792], [0.528, 3.424, 13.186], [3.139, 1.317, 8.982], [5.982, 1.797, 12.595], [5.305, 6.587, 7.94], [1.41, 3.817, 14.559], [7.894, 6.068, 7.459], [5.536, 8.081, 11.519], [7.062, 10.428, 5.512], [6.475, 3.123, 9.514], [6.581, 5.103, 5.4], [7.075, 1.338, 7.71], [5.059, 8.904, 5.274], [7.426, 7.683, 5.439], [5.195, 8.314, 9.934], [1.402, 10.173, 12.35], [6.342, 0.617, 10.189], [7.876, 3.523, 10.235], [0.003, 4.905, 5.987], [1.467, 10.311, 6.736], [2.9, 5.617, 5.781], [6.392, 8.9, 7.58], [5.436, 4.038, 5.865], [3.81, 3.462, 11.996], [5.758, 9.616, 12.261], [8.73, 2.138, 10.235], [0.161, 3.307, 5.834], [8.515, 2.015, 5.661], [4.792, 2.001, 16.341], [5.957, 8.77, 18.245], [2.825, 2.788, 9.578], [4.057, 5.042, 9.773], [0.926, 4.885, 12.467], [6.095, 1.633, 8.945], [7.073, 1.446, 6.091], [10.377, 5.223, 7.586], [4.625, 1.343, 8.289], [3.629, 8.592, 5.945], [8.664, 4.858, 9.619], [6.535, 8.962, 5.94], [9.963, 1.967, 6.363], [4.356, 5.309, 8.205], [6.41, 8.027, 14.449], [9.2, 5.596, 5.266], [3.136, 3.992, 10.635], [2.98, 0.229, 10.2], [5.686, 0.615, 16.474], [9.383, 10.088, 8.976], [1.372, 5.433, 5.313], [4.016, 4.548, 5.194], [2.956, 5.472, 7.406], [5.168, 4.098, 7.48], [2.117, 0.875, 7.81], [1.752, 4.743, 11.082], [3.246, 7.139, 5.373], [9.157, 5.873, 8.438], [0.544, 1.067, 10.271], [4.287, 7.457, 23.806], [0.75, 3.969, 19.974], [0.789, 10.271, 23.761], [6.036, 10.248, 19.699], [4.506, 9.974, 16.447], [0.789, 3.652, 22.271], [4.289, 8.903, 22.284], [9.19, 4.01, 18.015], [6.041, 5.066, 21.79], [2.553, 5.32, 19.592], [7.215, 6.14, 16.827], [6.959, 7.27, 11.69], [4.288, 3.651, 22.274], [0.848, 1.15, 19.735], [4.233, 9.188, 20.138], [6.041, 10.316, 21.8], [0.788, 5.017, 23.746], [7.786, 10.271, 23.761], [7.791, 5.018, 23.746], [2.539, 5.065, 21.79], [7.856, 3.845, 20.186], [2.431, 9.22, 18.119], [2.569, 0.075, 19.645], [7.786, 2.213, 23.802], [9.412, 9.016, 14.516], [7.786, 7.458, 23.805], [7.81, 9.146, 20.121], [6.038, 6.313, 23.376], [6.053, 6.143, 15.248], [4.286, 2.211, 23.804], [0.789, 8.905, 22.287], [4.218, 2.718, 18.336], [7.774, 2.489, 18.636], [2.539, 2.536, 21.989], [9.539, 7.79, 21.995], [7.788, 8.904, 22.285], [9.537, 10.317, 21.805], [6.073, 5.159, 19.703], [6.038, 7.79, 21.993], [2.538, 10.318, 21.802], [9.538, 6.312, 23.376], [9.537, 1.07, 23.385], [2.538, 6.313, 23.376], [0.834, 9.174, 20.199], [9.573, 5.269, 19.664], [0.788, 2.213, 23.801], [9.577, 0.07, 19.66], [6.038, 1.066, 23.383], [4.362, 1.201, 19.654], [0.821, 7.92, 18.602], [5.413, 4.402, 14.518], [6.427, 0.908, 17.908], [0.754, 6.471, 20.018], [7.731, 1.138, 20.062], [0.857, 1.043, 15.288], [9.537, 2.538, 21.991], [4.292, 10.269, 23.758], [2.24, 9.333, 15.039], [4.289, 5.017, 23.747], [2.391, 6.714, 18.089], [7.757, 6.315, 19.687], [9.72, 9.181, 18.171], [4.098, 7.969, 17.853], [9.539, 5.065, 21.789], [6.036, 2.538, 21.99], [7.787, 3.652, 22.272], [2.539, 7.791, 21.994], [4.27, 3.973, 20.142], [4.598, 2.776, 13.66], [2.538, 1.068, 23.384], [9.855, 6.57, 17.855], [0.788, 7.457, 23.805], [8.006, 0.133, 12.387], [0.628, 9.989, 14.16], [8.18, 5.803, 12.358], [2.85, 0.868, 15.748], [4.468, 7.191, 16.03], [0.711, 2.687, 18.05], [4.022, 0.74, 14.109], [4.358, 7.556, 12.456], [0.507, 3.958, 15.894], [6.063, 3.693, 18.25], [8.01, 5.696, 14.31], [7.607, 9.556, 14.042], [1.773, 5.306, 13.845], [7.922, 7.88, 18.215], [9.241, 5.287, 16.211], [2.742, 2.917, 14.807], [2.675, 3.966, 18.125], [10.153, 5.846, 12.207], [2.604, 1.405, 17.766], [9.368, 1.422, 18.087], [4.244, 8.87, 14.205], [6.819, 0.317, 15.368]]}, "structure_after_r2SCAN": {"cell_angstrom": [10.5, 10.5, 29.0], "elements": "O Si Si O Si Si O O O O O O O O Si Si O Si O O Si O Si O O O O O O O O O Si Si Si Si O Si O O O O O O O O O Si Si Si O O Si O Si Si Si O O Si O Si O O O O O O O O Si O O O O Hf O Hf Hf O O Hf O O Hf O O O O O O O O O Hf O O O O Hf Hf O Hf Hf Hf O O Hf O Hf O O Hf Hf Hf O Hf O Hf Hf O Hf O O O O O O O O O O O O Hf O O Hf O O Hf Hf O O O Zr Zr Zr O Gd O O O O O Zr O Gd Gd O O O O O Gd O", "tags": "0011110101001001111010101000011110000011100111111000010001011110000010012121122121112112222211121212122112222122222112121111111221211112222112121111111111111111111111", "positions_angstrom": [[3.792, 8.636, 7.581], [7.759, 6.128, 5.848], [9.711, 1.151, 9.358], [4.715, 6.409, 18.92], [10.429, 8.797, 8.827], [1.503, 10.321, 10.75], [2.529, 9.743, 5.652], [7.61, 4.017, 11.727], [0.84, 8.974, 7.455], [9.662, 7.356, 8.94], [9.82, 1.981, 7.983], [0.315, 0.647, 5.963], [0.973, 8.94, 10.062], [5.934, 2.507, 5.557], [5.158, 8.145, 8.322], [6.6, 0.496, 11.731], [0.575, 3.414, 12.996], [3.141, 1.319, 8.974], [6.056, 1.748, 12.542], [5.305, 6.587, 7.94], [1.461, 3.765, 14.373], [7.894, 6.068, 7.459], [5.597, 8.055, 11.442], [7.062, 10.428, 5.512], [6.464, 3.106, 9.518], [6.581, 5.103, 5.4], [7.075, 1.338, 7.71], [5.059, 8.904, 5.274], [7.426, 7.683, 5.439], [5.187, 8.352, 9.905], [1.412, 10.116, 12.332], [6.365, 0.574, 10.139], [7.868, 3.499, 10.228], [0.003, 4.905, 5.987], [1.467, 10.311, 6.736], [2.9, 5.617, 5.781], [6.392, 8.9, 7.58], [5.436, 4.038, 5.865], [3.834, 3.407, 11.937], [5.813, 9.567, 12.207], [8.731, 2.128, 10.217], [0.161, 3.307, 5.834], [8.515, 2.015, 5.661], [4.871, 1.972, 15.969], [6.048, 8.829, 17.943], [2.824, 2.801, 9.526], [4.112, 5.038, 9.771], [0.973, 4.9, 12.343], [6.092, 1.62, 8.935], [7.073, 1.446, 6.091], [10.377, 5.223, 7.586], [4.625, 1.343, 8.289], [3.629, 8.592, 5.945], [8.649, 4.868, 9.633], [6.535, 8.962, 5.94], [9.963, 1.967, 6.363], [4.356, 5.309, 8.205], [6.41, 7.932, 14.309], [9.2, 5.596, 5.266], [3.174, 3.98, 10.594], [2.988, 0.245, 10.205], [5.747, 0.582, 16.194], [9.383, 10.076, 8.966], [1.372, 5.433, 5.313], [4.016, 4.548, 5.194], [2.956, 5.472, 7.406], [5.168, 4.098, 7.48], [2.117, 0.875, 7.81], [1.804, 4.78, 10.974], [3.246, 7.139, 5.373], [9.157, 5.873, 8.438], [0.541, 1.047, 10.268], [4.377, 7.456, 23.467], [0.849, 3.977, 19.647], [0.879, 10.27, 23.422], [6.127, 10.28, 19.388], [4.549, 9.959, 16.236], [0.879, 3.65, 21.932], [4.379, 8.902, 21.945], [9.242, 4.006, 17.733], [6.131, 5.065, 21.451], [2.634, 5.303, 19.284], [7.224, 6.057, 16.65], [7.066, 7.332, 11.544], [4.378, 3.649, 21.934], [0.92, 1.131, 19.42], [4.311, 9.176, 19.788], [6.131, 10.315, 21.461], [0.878, 5.016, 23.407], [7.876, 10.269, 23.422], [7.881, 5.016, 23.407], [2.629, 5.064, 21.451], [7.926, 3.848, 19.868], [2.492, 9.243, 17.83], [2.648, 0.091, 19.344], [7.876, 2.212, 23.463], [9.42, 8.801, 14.422], [7.876, 7.456, 23.466], [7.904, 9.163, 19.796], [6.128, 6.312, 23.037], [6.045, 6.07, 15.098], [4.376, 2.21, 23.465], [0.879, 8.903, 21.948], [4.325, 2.728, 18.05], [7.846, 2.492, 18.337], [2.629, 2.535, 21.65], [9.629, 7.789, 21.656], [7.878, 8.903, 21.946], [9.627, 10.316, 21.466], [6.189, 5.168, 19.372], [6.128, 7.789, 21.654], [2.628, 10.316, 21.463], [9.628, 6.31, 23.037], [9.627, 1.068, 23.046], [2.628, 6.311, 23.037], [0.915, 9.172, 19.887], [9.663, 5.278, 19.355], [0.878, 2.212, 23.462], [9.652, 0.067, 19.344], [6.128, 1.064, 23.044], [4.459, 1.201, 19.37], [0.907, 7.921, 18.311], [5.414, 4.337, 14.392], [6.465, 0.96, 17.618], [0.822, 6.471, 19.714], [7.8, 1.145, 19.758], [0.846, 0.983, 15.205], [9.627, 2.537, 21.652], [4.382, 10.268, 23.419], [2.199, 9.241, 14.949], [4.379, 5.015, 23.408], [2.498, 6.736, 17.855], [7.869, 6.322, 19.39], [9.831, 9.191, 17.859], [4.177, 8.007, 17.677], [9.629, 5.064, 21.45], [6.126, 2.536, 21.651], [7.877, 3.651, 21.933], [2.629, 7.79, 21.655], [4.37, 3.963, 19.812], [4.637, 2.688, 13.588], [2.628, 1.066, 23.045], [9.96, 6.561, 17.551], [0.878, 7.456, 23.466], [8.083, 0.052, 12.254], [0.579, 9.905, 14.112], [8.229, 5.809, 12.179], [2.866, 0.782, 15.558], [4.509, 7.166, 15.874], [0.78, 2.671, 17.726], [3.981, 0.636, 13.896], [4.446, 7.426, 12.338], [0.535, 3.9, 15.679], [6.15, 3.688, 17.93], [7.959, 5.706, 14.102], [7.645, 9.384, 13.845], [1.832, 5.275, 13.722], [8.002, 7.899, 17.882], [9.29, 5.281, 15.921], [2.756, 2.837, 14.642], [2.804, 3.984, 17.804], [10.207, 5.874, 12.126], [2.731, 1.415, 17.53], [9.415, 1.404, 17.791], [4.214, 8.77, 14.065], [6.897, 0.198, 15.135]]}, "run_times": ["melt and quench of 2 cells with the learned potential PET-MAD, 64 runs (166 atoms): 2,068 to 4,930 s each on 4 vCPUs (AMD EPYC, Intel Xeon).", "r²SCAN relaxation in VASP, 128 runs (166 atoms): 1,004 to 11,550 s each on 16 vCPUs (AMD EPYC, Intel Xeon).", "HSE06 single point in VASP, 4 runs (166 atoms): 1,607 to 2,056 s each on 16 vCPUs (AMD EPYC, Intel Xeon)."]}